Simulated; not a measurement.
{"formula": "Y3Rh7As4", "space_group": "C2/m", "property": "relaxed structure and formation energy", "method": {"name": "r²SCAN", "program": "dft", "known_error": "On compounds other than oxides and halides in our tests, it missed measured formation enthalpies by 0.06 eV per atom and volumes by 1.6% on average. Its competing phases and elements may have used any of our builds. Put on one zero, their energies agreed within 0.13 meV per atom in nine of ten, but about one magnetic run in fifty ended in another state."}, "notes": ["A learned potential took the relaxation's first steps, and DFT finished it. No distortion of lower symmetry was looked for, except any that an order of spins or orbitals brings, so the crystal may be unstable against one.", "The hull is built from a list of measured and predicted phases of these elements, in the same method. Most of those were relaxed by a learned potential and then loosely by DFT, which in a few left the potential's cell as it was.", "In our tests the cohesive energies of 22 transition metals missed by 0.4 eV per atom on average, and a compound carries its elements' errors in proportion.", "The states at the Fermi level are averaged over about 0.1 eV.", "A label such as Y1 counts that element's sites, in the structure's order.", "The formation energy is relative to hcp Y (ferromagnetic in r²SCAN, unlike the real metal; the moments lower that metal by about 40 meV per Y atom), fcc Rh and black As (not its usual form).", "Our list of phases has no other structure of this formula, so none was compared."], "values": {"formation_energy_eV_per_atom": -0.99, "energy_above_hull_meV_per_atom": 0, "cohesive_energy_eV_per_atom": 5.41, "band_gap_eV": 0.0, "states_at_fermi_level_per_eV_per_atom": 0.59, "unenhanced_sommerfeld_coefficient_mJ_per_K2_per_mol_of_atoms": 1.39, "density_g_per_cm3": 9.08, "volume_Å3_per_atom": 16.81, "magnetic_order": "none", "dimensions_of_bonding": 3, "is_polar": false, "nearest_neighbours_Å": {"Rh–As": 2.45, "Y–As": 2.88, "Y–Rh": 2.91}, "neighbours": {"Y1": "6 As (2 at 2.88 and 4 at 3.10 Å) and 10 Rh (4 at 3.24, 2 at 3.27 and 4 at 3.46 Å) [YAs₆ octahedron, angles 81 to 99°]", "Y2": "10 Rh at 2.91 to 3.30 Å and 4 As (2 at 2.98 and 2 at 3.00 Å) [1 more As at 3.64 Å]", "Rh1": "2 As at 2.53 Å (180° apart), 4 Y at 2.91 Å and 6 Rh (4 at 2.94 and 2 at 3.00 Å)", "Rh2 and Rh4": "3 As at 2.45 to 2.51 Å, 5 Rh at 2.82 to 3.00 Å and 4 Y at 2.97 to 3.27 Å", "Rh3": "4 As (1 at 2.45, 1 at 2.46 and 2 at 2.60 Å), 3 Rh (1 at 2.85 and 2 at 2.93 Å) and 5 Y (2 at 3.07, 1 at 3.30 and 2 at 3.46 Å) [RhAs₄ tetrahedron, angles 102 to 113°]", "As1": "6 Rh at 2.46 to 2.60 Å and 3 Y (1 at 2.88 and 2 at 2.98 Å)", "As2": "5 Rh (2 at 2.45, 2 at 2.47 and 1 at 2.51 Å) and 4 Y (2 at 3.00 and 2 at 3.10 Å)"}, "lowest_mixture_of_other_formulas": [{"formula": "YRh3As2", "space_group": "C2/m", "share_of_atoms": 0.771, "formation_energy_eV_per_atom": -0.938, "structure_is_from": "Alexandria"}, {"formula": "YRh2", "space_group": "Fd-3m", "share_of_atoms": 0.171, "formation_energy_eV_per_atom": -0.774, "structure_is_from": "the Materials Project"}, {"formula": "YAs", "space_group": "Fm-3m", "share_of_atoms": 0.057, "formation_energy_eV_per_atom": -1.816, "structure_is_from": "the Materials Project"}], "energy_above_that_mixture_meV_per_atom": -30}, "structure": {"cell": {"a": 15.236, "b": 4.025, "c": 9.336, "beta": 124.69}, "sites": [["Y", "2a", 0, 0, 0], ["Y", "4i", 0.3319, 0, 0.3372], ["Rh", "2c", 0, 0, 0.5], ["Rh", "4i", 0.1668, 0, 0.4245], ["Rh", "4i", 0.3021, 0, 0.9586], ["Rh", "4i", 0.4914, 0, 0.7208], ["As", "4i", 0.1092, 0, 0.8295], ["As", "4i", 0.3333, 0, 0.7287]], "relaxed_in": "r²SCAN", "before_relaxation": {"source": "a calculated one from the Alexandria database", "space_group": "C2/m", "cell": {"a": 15.341, "b": 4.058, "c": 9.395, "beta": 124.63}, "sites": [["Y", "2a", 0, 0, 0], ["Y", "4i", 0.3312, 0, 0.3359], ["Rh", "2c", 0, 0, 0.5], ["Rh", "4i", 0.1666, 0, 0.4249], ["Rh", "4i", 0.3026, 0, 0.9599], ["Rh", "4i", 0.4911, 0, 0.7197], ["As", "4i", 0.109, 0, 0.8299], ["As", "4i", 0.3335, 0, 0.7294]]}}, "notes_on_the_results": {"notes": ["Through its 6 As, Y1 shares edges with 4 Y and 10 Rh, and corners with 8 Y (Y–As–Y 137 to 144°) and 12 Rh. Through its 4 As, Y2 shares edges with 3 Y and 5 Rh, and corners with 4 Y (Y–As–Y 137 to 144°) and 12 Rh. Through its 2 to 4 As, each Rh shares edges with 0 to 5 Y and 0 to 3 Rh, and corners with 3 to 8 Y and 8 to 13 Rh (Rh–As–Rh 70 to 151°).", "The relaxed crystal is itself among the listed phases, one from Alexandria.", "No lower state came from starting with parallel or opposed spins."]}, "run_times": {"relaxation_and_ground_state": ["The learned potential PET-MAD, first guess at the structure, which DFT may not use (14 atoms): 13 s on 4 vCPUs (Intel Xeon).", "r²SCAN single point, 10 runs (14 atoms): from 12 s (160 k-points, light settings) to 58 s (135 k-points, spin-polarised, light settings) on 4 vCPUs, summing to 5.3 min.", "r²SCAN single point, 4 runs (28 atoms, spin-polarised, light settings): from 3 s (72 k-points) to 4 s (80 k-points) on one H100 GPU, summing to 14 s.", "r²SCAN relaxation (14 atoms, 160 k-points, 5 steps): 9 s on 16 vCPUs (AMD EPYC).", "r²SCAN single point with band energies (14 atoms, 225 k-points, bands at 264 k-points): 73 s on 4 vCPUs (Intel Xeon Platinum 8375C).", "Together these used 29 vCPU-minutes and 14 s of an H100."]}}